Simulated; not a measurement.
{"formula": "MgCo4O8", "space_group": "C2", "property": "refractive index and optical absorption", "method": {"name": "r²SCAN+U by independent particles, moved to HSE06's gap, without excitons, local fields, phonons or spin–orbit coupling", "program": "dft", "known_error": "We have no test on magnets, and in our tests on 54 other crystals with direct gaps over 1.2 eV, it missed the refractive index measured below the gap by 3% on average."}, "notes": ["In a magnet one shift for all transitions is crude, and those within an ion's own shell, which colour many such crystals, are missing.", "The onsets share the error of HSE06's gap. In our tests on 44 magnetic insulators of 3d metals, HSE06 missed the measured gap, mostly an edge of absorption, by 0.7 eV on average, and was usually too wide.", "The remaining notes are on the crystal's structure and ground state.", "In our tests on oxides, the gap in r²SCAN with a U missed measured ones by 0.5 eV on average, and was about as often too wide as too narrow.", "r²SCAN+U can choose the wrong magnetic order, or give one to a crystal that really has none.", "With a U, an order of the d orbitals can distort a crystal far more than it really does."], "values": {"refractive_index_at_long_wavelengths": 2.51, "electronic_permittivity": 6.3, "refractive_index_at_589_nm": 2.75, "refractive_index_at_589_nm_by_polarisation": {"at 6° from c": 2.62, "nearly perpendicular to the bc plane": 2.8, "along b": 2.84}, "birefringence_at_long_wavelengths": 0.146, "birefringence_at_589_nm": 0.219, "abbe_number": null, "onset_of_direct_absorption_at_1_per_μm_eV": 2.74, "onset_above_band_gap_eV": 0.13, "onset_of_direct_absorption_at_10_per_μm_eV": 2.87, "direct_absorption_at_589_nm_per_μm": 0, "efficiency_of_an_ideal_solar_cell_0.5_μm_thick_by_direct_absorption_percent": 8.0}, "structure": {"cell": {"a": 7.952, "b": 7.956, "c": 5.693, "beta": 134.27}, "sites": [["Mg", "2a", 0, 0, 0], ["Co", "4c", 0.0008, 0.3805, 0.2477], ["Co", "4c", 0.2456, 0.6258, 0.2462], ["O", "4c", 0.0004, 0.1397, 0.2798], ["O", "4c", 0.0001, 0.6187, 0.7841], ["O", "4c", 0.2212, 0.3631, 0.7158], ["O", "4c", 0.2209, 0.3967, 0.2124]], "relaxed_in": "r²SCAN+U (U = 2.3 eV on Co)", "starting_structure": "a calculated one from the Alexandria database"}, "ground_state": {"method": "r²SCAN+U", "program": "dft", "energy_above_hull_meV_per_atom": 94, "magnetic_order": "antiferromagnetic"}, "notes_on_the_results": {"notes": ["Every transition is moved up by 1.13 eV, which makes the least direct gap 2.62 eV, as in HSE06. That is also its band gap, to within 0.02 eV.", "The transition across r²SCAN+U's least direct gap is forbidden or nearly so: its Kane energy 2|p|²/m is under 0.01 eV. The first transition at that point whose mean Kane energy is 1 eV or more lies 2.72 eV higher.", "Some polarisation reaches 1 per μm at 2.72 eV, and at 2.80 eV all of them do, a spread of 0.08 eV. The first polarisation lies at 61° from c and the last at 17° from a, 90° apart.", "Up to 10 eV, the mean ε₂, smoothed by 0.1 eV, has peaks of 6.7 at 3.5 eV and 8.2 at 5.2 eV.", "The mean index rises by 0.2904 from 656 to 486 nm, for an Abbe number of 6.0, which doesn't count, since the crystal absorbs at or near those wavelengths.", "Sunlight (AM1.5G) offers 4.9 mA/cm² above the band gap of 2.61 eV, of which a film 500 nm thick on a mirror, with no reflection at its front, absorbs 3.8. With only the radiative loss of a perfect absorber with that gap, a film's efficiency would be 8.0%.", "The remaining notes are on the crystal's structure and ground state.", "The crystal's relaxation began in space group F-43m with 13 atoms in the primitive cell, and didn't keep that symmetry."]}, "run_times": {"this_property": ["HSE06 single point with band energies (26 atoms, 36 k-points, bands at 8 k-points, spin-polarised): 2.2 min on 16 vCPUs (AMD EPYC).", "r²SCAN+U single point with independent-particle optics (26 atoms, 150 k-points, 75-point k-mesh for the optics, 230 bands, k·p interpolation between the k-points, spin-polarised): 2.5 min on 16 vCPUs (AMD EPYC).", "r²SCAN+U single point with independent-particle optics (26 atoms, 150 k-points, 1 k-point for the optics, 72 empty bands, spin-polarised): 4.7 min on 16 vCPUs (AMD EPYC).", "Together these used 2.5 vCPU-hours."]}}